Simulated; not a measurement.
{"formula": "Gd2O2Te", "space_group": "I4/mmm", "property": "band gap", "method": {"name": "HSE06, without phonons or spin–orbit coupling, but for the values that name the coupling", "program": "dft", "known_error": "In our tests on 150 semiconductors to which it gave 1 to 4 eV, HSE06 missed the measured gap by 0.3 eV on average, and was up to about 1 eV too narrow in ionic ones."}, "notes": ["Whether the gap is direct is judged in the zone of the magnetic cell, which is twice as large as the crystal's primitive cell and folds its bands.", "That is with the moments along c, and is only an estimate, since a magnet's band edges may be other states in the two methods.", "The remaining notes are on the crystal's structure and ground state.", "r²SCAN can choose the wrong magnetic order, or give one to a crystal that really has none."], "caution": "The crystal's structure or ground state is in some doubt; see the notes after the results.", "structure": {"cell": {"a": 3.963, "c": 12.617}, "sites": [["Gd", "4e", 0, 0, 0.3388], ["O", "4d", 0, 0.5, 0.25], ["Te", "2a", 0, 0, 0]], "relaxed_in": "r²SCAN", "starting_structure": "a measured one from the Crystallography Open Database"}, "values": {"band_gap_eV": 2.0, "gap_type": "indirect", "least_direct_gap_eV": 2.33, "band_gap_with_spin_orbit_eV": 1.96}, "ground_state": {"method": "r²SCAN", "program": "dft", "energy_above_hull_meV_per_atom": 0, "band_gap_eV": 1.78, "band_gap_with_spin_orbit_eV": 1.74, "magnetic_order": "antiferromagnetic"}, "notes_on_the_results": {"notes": ["The gap with spin–orbit coupling is HSE06's, less the 0.04 eV that the coupling takes from the gap in r²SCAN on this structure.", "The remaining notes are on the crystal's structure and ground state.", "In rougher runs, whose k-points may differ, another magnetic order has nearly the lowest one's energy, and a gap in r²SCAN that is about 0.3 eV narrower."]}, "run_times": {"this_property": ["HSE06 single point with band energies (10 atoms, 36 k-points, bands at 1 k-point, spin-polarised): 24 s on 16 vCPUs (AMD EPYC).", "PBEsol+U single point (10 atoms, 3×3×3 k-mesh, spin-polarised): 6 s on 4 vCPUs (AMD EPYC).", "HSE06 single point (10 atoms, 36 k-points, spin-polarised): 62 s on 16 vCPUs (AMD EPYC).", "Together these used 23 vCPU-minutes."]}}